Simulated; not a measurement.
{"formula": "Rb2Cu2TiS4", "space_group": "P4_2/mcm", "property": "relaxed structure and ground state", "method": {"name": "r²SCAN+rVV10", "program": "dft", "in_general": "The crystal is relaxed with density functional theory in a plane-wave PAW code, using r²SCAN+rVV10, with spin. That is r²SCAN, a meta-GGA functional, with the nonlocal rVV10 term for dispersion forces. DFT starts from a learned potential's guess (PET-MAD or PET-OMat) where that lies near the starting structure, and from the starting structure too where the guess goes far. A few collinear magnetic orders are tried wherever a moment survives, and the relaxation keeps the starting symmetry unless such an order lowers it. All this is at 0 K, for perfectly ordered crystals, without zero-point energy, spin–orbit coupling or a Hubbard U."}, "values": {"volume_Å3_per_atom": 22.52, "density_g_per_cm3": 3.88, "formation_energy_eV_per_atom": -1.248, "cohesive_energy_eV_per_atom": 4.26, "band_gap_eV": 1.81, "least_direct_gap_eV": 2.05, "magnetic_order": "none"}, "structure": {"cell": {"a": 5.553, "c": 13.148}, "sites": [["Rb", "4i", 0.2617, 0.2617, 0], ["Cu", "4e", 0, 0.5, 0.25], ["Ti", "2b", 0, 0, 0.25], ["S", "8o", 0.2399, 0.2399, 0.3466]], "relaxed_in": "r²SCAN+rVV10", "starting_structure": "a measured one from the Crystallography Open Database", "before_relaxation": {"space_group": "P4_2/mcm", "cell": {"a": 5.605, "c": 13.154}, "sites": [["Rb", "4i", 0.2631, 0.2631, 0], ["Cu", "4e", 0, 0.5, 0.25], ["Ti", "2b", 0, 0, 0.25], ["S", "8o", 0.2368, 0.2368, 0.348]]}}, "measured": ["Measured at 153 K: a = 5.605 Å and c = 13.154 Å (Huang and Ibers, Inorganic Chemistry, 2001; COD 4319681). The relaxed volume is 1.9% smaller. In the measured cell, the relaxed fractional coordinates put every atom within 0.04 Å of its measured place."], "notes_on_the_results": {"notes": ["Relaxed Rb₂Cu₂TiS₄: space group P4_2/mcm, 18 atoms in the primitive cell, 22.52 Å³ per atom, 3.88 g/cm³", "Neighbours: Rb has 8 S (4 at 3.43 and 4 at 3.44 Å) [RbS₈ cube]. Cu has 4 S at 2.34 Å and 2 Ti at 2.78 Å [CuS₄ tetrahedron, angles 104 to 114°]. Ti has 4 S at 2.27 Å and 4 Cu at 2.78 Å [TiS₄ tetrahedron]. S has 1 Ti at 2.27 Å, 2 Cu at 2.34 Å and 4 Rb (2 at 3.43 and 2 at 3.44 Å). The shortest Rb–Rb distance is 3.74 Å, Rb–Cu 3.83 Å, Rb–Ti 3.88 Å and Cu–Cu 3.93 Å.", "Formation energy: −1.248 eV per atom, from bcc Rb (space group Im-3m), fcc Cu (space group Fm-3m), ω-Ti (space group P6/mmm, lower in r²SCAN+rVV10 than its usual form) and orthorhombic S₈ (space group Fddd).", "Magnetism: no moments survive from a start with parallel spins.", "Band gap (r²SCAN+rVV10): 1.81 eV, indirect, from M to Γ. The least direct gap is 2.05 eV, at Γ."]}, "run_times": {"this_calculation": ["r²SCAN+rVV10 single point, 2 runs (18 atoms): 18 s (100 k-points) and 23 s (32 k-points, spin-polarised) on 4 vCPUs (AMD EPYC).", "r²SCAN+rVV10 relaxation (18 atoms, 32 k-points, 5 steps): 8 s on 16 vCPUs (AMD EPYC).", "r²SCAN+rVV10 single point with band energies (18 atoms, 32 k-points, bands at 25 k-points): 10 s on 16 vCPUs (AMD EPYC).", "r²SCAN+rVV10 single point with band energies (18 atoms, 32 k-points, bands at 6 k-points): 10 s on 4 vCPUs (AMD EPYC).", "Together these used 8.2 vCPU-minutes."]}}